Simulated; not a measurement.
{"formula": "C3H11MnNO8P2", "space_group": "P-1", "property": "refractive index and optical absorption", "method": {"name": "r²SCAN+U+rVV10 by independent particles, moved to HSE06's gap, without excitons, local fields, phonons or spin–orbit coupling", "program": "dft", "known_error": "We have no test on magnets, and in our tests on 54 other crystals with direct gaps over 1.2 eV, it missed the refractive index measured below the gap by 3% on average."}, "notes": ["In a magnet one shift for all transitions is crude, and those within an ion's own shell, which colour many such crystals, are missing. Local fields would lower the index and the absorption most for light polarised perpendicular to its chains.", "The onsets share the error of HSE06's gap. We have no test on such salts of divalent manganese, and in our tests on ten ionic halides without moments, to which it gave 4 to 6 eV, HSE06 was 1.1 to 2.6 eV narrower than the measured band gap.", "The remaining notes are on the crystal's structure and ground state.", "In our tests on oxides of divalent Mn or Ni, the gap in r²SCAN with a U was mostly too narrow, by up to 1.8 eV.", "r²SCAN+U+rVV10 can choose the wrong magnetic order, or give one to a crystal that really has none."], "structure": {"cell": {"a": 5.546, "b": 8.867, "c": 9.581, "alpha": 92.91, "beta": 104, "gamma": 98.36}, "sites": [["N", "2i", 0.1817, 0.1978, 0.225], ["H", "2i", 0.0926, 0.9863, 0.8835], ["H", "2i", 0.0933, 0.0778, 0.662], ["H", "2i", 0.1018, 0.2435, 0.3016], ["H", "2i", 0.1982, 0.0318, 0.4191], ["H", "2i", 0.1498, 0.2578, 0.1356], ["H", "2i", 0.2288, 0.7063, 0.0209], ["H", "2i", 0.2238, 0.9904, 0.1309], ["H", "2i", 0.3727, 0.2133, 0.2711], ["H", "2i", 0.387, 0.5876, 0.8992], ["H", "2i", 0.4195, 0.3446, 0.9565], ["H", "2i", 0.4523, 0.0562, 0.6482], ["Mn", "2i", 0.3847, 0.4023, 0.6194], ["C", "2i", 0.0979, 0.9506, 0.3265], ["C", "2i", 0.0956, 0.0307, 0.1886], ["C", "2i", 0.2186, 0.8065, 0.3426], ["P", "2i", 0.0734, 0.6465, 0.2033], ["P", "2i", 0.2247, 0.7475, 0.5261], ["O", "2i", 0.0462, 0.3081, 0.4697], ["O", "2i", 0.069, 0.7161, 0.0539], ["O", "2i", 0.2016, 0.404, 0.7967], ["O", "2i", 0.2479, 0.5299, 0.2265], ["O", "2i", 0.3506, 0.882, 0.6362], ["O", "2i", 0.391, 0.6215, 0.5428], ["O", "2i", 0.4548, 0.6825, 0.9618], ["O", "2i", 0.4765, 0.8313, 0.3314]], "relaxed_in": "r²SCAN+U+rVV10 (U = 1.7 eV on Mn)", "starting_structure": "a measured one from the Crystallography Open Database"}, "values": {"refractive_index_at_long_wavelengths": 1.63, "electronic_permittivity": 2.65, "refractive_index_at_589_nm": 1.64, "refractive_index_at_589_nm_by_polarisation": {"at 37° from c": 1.63, "at 41° from b": 1.64, "at 13° from a": 1.66}, "birefringence_at_long_wavelengths": 0.027, "birefringence_at_589_nm": 0.028, "abbe_number": 68, "onset_of_direct_absorption_at_1_per_μm_eV": 6.5, "onset_above_band_gap_eV": 0.97, "onset_of_direct_absorption_at_10_per_μm_eV": 8.01, "direct_absorption_at_589_nm_per_μm": 0, "efficiency_of_an_ideal_solar_cell_0.5_μm_thick_by_direct_absorption_percent": 0.0}, "ground_state": {"method": "r²SCAN+U+rVV10", "program": "dft", "energy_above_hull_meV_per_atom": 112, "magnetic_order": "antiferromagnetic"}, "notes_on_the_results": {"notes": ["Every transition is moved up by 1.14 eV, which makes the least direct gap 5.54 eV, as in HSE06. That is also its band gap.", "The transition across r²SCAN+U+rVV10's least direct gap is weak: its Kane energy 2|p|²/m is 0.01 eV, as a mean over polarisations. The first transition at that point whose mean Kane energy is 1 eV or more lies 2.80 eV higher.", "Direct absorption that is under 1 per μm, but can still matter in a thick piece, begins at the least direct gap of 5.54 eV.", "Some polarisation reaches 1 per μm at 6.36 eV, and at 6.68 eV all of them do, a spread of 0.32 eV. The first polarisation lies at 26° from a and the last along b, 79° apart. In between, the strongest absorption falls back to 0.86 per μm, at 6.45 eV."]}, "run_times": {"this_property": ["HSE06 single point with band energies (104 atoms, 8 k-points, bands at 4 k-points, spin-polarised): 88 s on 32 vCPUs (AMD EPYC).", "r²SCAN+U+rVV10 single point with independent-particle optics (104 atoms, 54 k-points, 453 bands, k·p interpolation between the k-points, spin-polarised): 6.6 min on 16 vCPUs (AMD EPYC).", "r²SCAN+U+rVV10 single point with independent-particle optics (104 atoms, 54 k-points, 1 k-point for the optics, 170 empty bands, spin-polarised): 4.7 min on 16 vCPUs (AMD EPYC).", "Together these used 3.8 vCPU-hours."]}}